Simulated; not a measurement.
{"formula": "Hf2Al3", "space_group": "P4/m", "property": "Bader charges", "method": {"name": "r²SCAN, with Bader's analysis of the density", "program": "our DFT code", "known_error": "In our tests on over 100 crystals, our DFT code's and VASP's mean charges of an element differed by 0.01 e in the median, and by about 0.3 e at most, in perchlorates, where our DFT code's match a calculation with all the electrons."}, "notes": ["Sites are numbered by element in the order of the structure's list, and are given only where an element's atoms differ by 0.05 e or more.", "A Bader charge is not an oxidation state: in a salt it's usually smaller, and in an alloy it also counts how the atoms share the space.", "Our own script averages the atoms' charges, and gives any maximum of the density on a bond between two like atoms of a non-metal or metalloid to those atoms.", "Electrons between the atoms, as in an electride, count as an atom's unless the density has a maximum there.", "The values leave out spin–orbit coupling."], "caution": "The crystal's structure or ground state is in some doubt; see the notes after the results.", "structure": {"cell": {"a": 6.571, "c": 4.17}, "sites": [["Hf", "4j", 0.1955, 0.3758, 0], ["Al", "1a", 0, 0, 0], ["Al", "1d", 0.5, 0.5, 0.5], ["Al", "4k", 0.1005, 0.6905, 0.5]], "relaxed_in": "r²SCAN", "starting_structure": "a guess, made by putting other elements into a structure that a learned potential had relaxed, and scaling its cell"}, "values": {"mean_charges_e": {"Hf": 0.69, "Al": -0.46}, "charges_of_unlike_sites_e": {"Al1": -0.31, "Al2": -0.45, "Al3": -0.5}, "mean_basin_volumes_Å3": {"Hf": 17.5, "Al": 18.3}}, "ground_state": {"method": "r²SCAN", "program": "our DFT code", "energy_above_hull_meV_per_atom": 57, "magnetic_order": "none"}, "notes_on_the_results": {"notes": ["The remaining notes are on the crystal's structure and ground state.", "Another structure of this formula, one from the Materials Project in space group Fdd2, lies 37 meV per atom below the crystal."]}, "run_times": {"this_property": ["Our DFT code, r²SCAN single point with Bader charges (10 atoms, 504 k-points): 38 s on 4 vCPUs (Intel Xeon)."]}}